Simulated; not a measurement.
{"material": "amorphous Hf₉₄Nb₆ oxide", "family": "optical oxide films and glasses", "design": {"base": "Hf", "second": "Nb", "second_percent": 6, "third": null, "third_percent": 0, "fourth": null, "fourth_percent": 0}, "nominal_atomic_percent": {"Hf": 31.02, "Nb": 1.98, "O": 67.0}, "method": "One cell of this glass, which learned potentials quenched from the melt and DFT then relaxed. One cell's values scatter about the glass's. Springs kept the hot anions from pairing. So fast a quench leaves more disorder than a real glass has, and the composition may really crystallise or unmix. VASP then calculated the cells in r²SCAN+rVV10 at one k-point, without spin. A cell counts as relaxed if no force is over 0.15 eV/Å. A learned potential proposes how the ions follow a strain or a field, and directions in which it slides are pinned. That can leave one cell's modulus a fifth too high. The moduli are Voigt's averages, an upper bound. Neighbours are counted within 1.32 times the cation's usual distance to its three nearest anions, and their means are over the cations. The mean bond length averages each kind of bond's median. The formation energy is from the elements' crystals and molecules, whose runs had their own cutoff and k-meshes, with no correction. The electrons' responses are plain r²SCAN's. The spectrum is of independent electrons on a finer mesh, with the empty bands raised by HSE06's shift. Tauc's line is fitted where α is 30,000 to 200,000 per cm, and no gap is given where it ends well below the cells' lowest transitions. The index is at 633 nm, from ε∞ in a finite field, with that spectrum's dispersion.", "check_against_measurements": {"summary": "Against measurements on dense films and bulk glasses of oxides and oxynitrides, this method's mean error, and its root-mean-square error in a change, were: density 1% low and 5% (45 cases); Young's modulus 18% low and 21% (29 cases); index 1% high and 3% (34 cases); dielectric constant κ 3% low and 37% (76 cases); Tauc gap 13% low and 23% (31 cases, and 1 with no value). Over amorphous materials of all sorts, they were 1% high and 2% for 50 bond lengths, and 1% high and 13% for 53 coordination numbers. No formation energy or thermal conductivity was compared.", "properties": {"density": {"bar": "met", "least_change_taken_as_resolved": "12%"}, "Young's modulus": {"bar": "missed, with an error in a change of 21% (23% among films), against a bar of 11% and 64% for predicting no change", "least_change_taken_as_resolved": "26%"}, "refractive index": {"bar": "missed, with an error in a change of 4.1% among films, against a bar of 3.5% and 19% for predicting no change", "least_change_taken_as_resolved": "7%"}, "dielectric constant κ": {"bar": "missed, with an error in a change of 37% (45% among films), against a bar of 15% and 90% for predicting no change", "least_change_taken_as_resolved": "57%"}, "Tauc gap": {"bar": "missed, with an error in a change of 23%, against a bar of 9% and 39% for predicting no change", "least_change_taken_as_resolved": "26%"}, "mean bond length": {"bar": "missed, with an error in a change of 2.7% among films, against a bar of 2% and 22% for predicting no change", "least_change_taken_as_resolved": "4%"}, "mean coordination number": {"bar": "missed, with an error in a change of 13% (15% among films), against a bar of 10% and 69% for predicting no change", "least_change_taken_as_resolved": "17%"}}}, "atoms_in_the_cell": {"Hf": 31, "Nb": 2, "O": 67}, "density_g_per_cm3": 9.378, "youngs_modulus_gpa": 156.548, "mean_coordination": 6.667, "mean_bond_length_angstrom": 2.112, "formation_energy_ev_per_atom": -3.674, "static_dielectric_constant": 19.53, "refractive_index": 2.136, "tauc_gap_ev": 4.806, "bulk_modulus_gpa": 161.86, "shear_modulus_gpa": 58.466, "electronic_dielectric_constant": 4.418, "hse06_gap_between_levels_at_gamma_ev": 4.687, "failures": [], "structure_from_the_learned_potential": {"cubic_cell_side_angstrom": 10.66, "positions_angstrom": {"Hf": [[0.085, 10.05, 9.377], [8.678, 2.718, 2.206], [2.927, 9.819, 0.204], [0.344, 10.303, 2.103], [4.874, 10.656, 3.494], [1.989, 10.594, 4.905], [0.973, 5.559, 6.535], [6.324, 7.908, 5.816], [3.647, 3.177, 9.627], [4.088, 3.317, 5.162], [7.0, 3.922, 5.531], [2.95, 8.744, 7.618], [8.183, 10.427, 0.729], [5.878, 8.976, 8.949], [6.779, 3.918, 10.131], [8.802, 7.049, 8.903], [8.956, 6.186, 4.459], [5.462, 1.08, 0.77], [10.115, 8.923, 6.052], [4.098, 5.709, 7.501], [0.663, 4.709, 10.126], [10.14, 2.852, 4.929], [8.278, 0.986, 7.733], [1.575, 2.004, 7.446], [8.091, 10.257, 4.084], [4.806, 0.759, 6.948], [6.291, 5.518, 2.707], [9.114, 4.021, 7.964], [9.227, 7.454, 1.366], [2.765, 2.494, 1.948], [1.193, 5.035, 2.916]], "Nb": [[3.972, 6.075, 0.088], [3.111, 7.634, 2.779]], "O": [[10.485, 5.68, 8.238], [7.66, 2.752, 8.619], [6.333, 10.082, 10.591], [1.79, 8.93, 9.249], [5.488, 2.326, 9.843], [9.782, 3.598, 9.855], [4.493, 7.323, 8.893], [3.781, 7.884, 0.602], [6.497, 0.156, 7.958], [2.692, 0.187, 7.005], [4.104, 10.008, 9.183], [6.761, 0.097, 2.516], [7.181, 7.884, 7.678], [8.718, 10.5, 6.094], [10.401, 6.984, 5.743], [8.281, 4.182, 3.895], [7.87, 7.959, 10.405], [7.835, 6.756, 2.597], [2.499, 6.084, 1.548], [7.454, 4.196, 1.408], [2.659, 5.25, 9.441], [1.198, 0.226, 0.204], [1.327, 3.862, 1.167], [9.919, 8.599, 8.067], [4.665, 6.95, 6.113], [4.33, 10.119, 1.658], [3.819, 1.116, 4.969], [10.312, 6.405, 2.76], [7.804, 5.314, 9.022], [4.839, 6.965, 2.991], [0.174, 4.797, 4.766], [2.318, 6.836, 7.292], [1.784, 8.865, 1.85], [5.318, 4.42, 6.502], [4.879, 9.273, 6.96], [1.081, 1.725, 5.405], [8.658, 1.584, 3.924], [3.388, 9.294, 4.026], [8.776, 0.106, 9.476], [9.65, 1.037, 1.486], [3.409, 1.43, 0.239], [1.863, 0.851, 2.861], [7.406, 1.801, 0.743], [0.25, 3.544, 6.942], [0.001, 0.831, 7.927], [8.934, 9.324, 2.46], [6.214, 9.714, 4.77], [5.913, 2.072, 5.834], [2.164, 6.611, 3.971], [3.716, 2.351, 7.633], [8.422, 8.242, 4.926], [1.462, 9.034, 6.147], [6.841, 6.147, 4.794], [5.544, 4.031, 3.953], [1.651, 2.945, 9.198], [5.725, 5.824, 0.701], [10.08, 6.363, 10.588], [10.494, 3.239, 2.937], [2.755, 4.446, 6.327], [8.481, 5.18, 6.368], [8.604, 2.634, 6.346], [10.032, 9.184, 0.441], [4.671, 1.853, 2.55], [2.721, 3.692, 3.611], [0.062, 10.007, 4.215], [5.028, 4.733, 9.188], [3.9, 3.974, 0.824]]}}, "structure_relaxed_by_dft": {"cubic_cell_side_angstrom": 10.634, "positions_angstrom": {"Hf": [[0.089, 10.029, 9.358], [8.67, 2.72, 2.182], [2.922, 9.806, 0.197], [0.331, 10.272, 2.101], [4.869, 0.015, 3.485], [1.983, 10.567, 4.891], [0.965, 5.546, 6.511], [6.299, 7.887, 5.791], [3.626, 3.172, 9.604], [4.076, 3.292, 5.152], [6.977, 3.898, 5.516], [2.956, 8.71, 7.592], [8.152, 10.375, 0.724], [5.878, 8.95, 8.934], [6.766, 3.886, 10.114], [8.78, 7.025, 8.878], [8.938, 6.163, 4.448], [5.451, 1.092, 0.76], [10.088, 8.899, 6.041], [4.076, 5.676, 7.481], [0.658, 4.703, 10.092], [10.108, 2.846, 4.905], [8.268, 0.978, 7.715], [1.57, 2.011, 7.41], [8.079, 10.232, 4.074], [4.794, 0.751, 6.968], [6.267, 5.507, 2.706], [9.085, 4.003, 7.947], [9.204, 7.428, 1.368], [2.745, 2.483, 1.944], [1.203, 5.028, 2.908]], "Nb": [[3.978, 6.072, 0.074], [3.114, 7.633, 2.777]], "O": [[10.451, 5.659, 8.223], [7.634, 2.734, 8.592], [6.301, 10.063, 10.569], [1.796, 8.913, 9.228], [5.464, 2.315, 9.788], [9.732, 3.585, 9.869], [4.472, 7.301, 8.871], [3.787, 7.886, 0.607], [6.493, 0.147, 7.958], [2.692, 0.181, 6.989], [4.104, 9.997, 9.142], [6.758, 0.119, 2.499], [7.163, 7.851, 7.653], [8.686, 10.472, 6.078], [10.373, 6.968, 5.734], [8.284, 4.153, 3.898], [7.851, 7.972, 10.379], [7.819, 6.729, 2.603], [2.504, 6.079, 1.542], [7.427, 4.199, 1.419], [2.662, 5.225, 9.411], [1.186, 0.241, 0.209], [1.345, 3.863, 1.152], [9.892, 8.577, 8.054], [4.633, 6.934, 6.105], [4.32, 10.099, 1.66], [3.807, 1.118, 4.967], [10.294, 6.394, 2.757], [7.781, 5.296, 9.017], [4.849, 6.982, 2.986], [0.173, 4.787, 4.743], [2.299, 6.812, 7.286], [1.784, 8.847, 1.844], [5.297, 4.394, 6.489], [4.887, 9.243, 6.94], [1.086, 1.728, 5.381], [8.649, 1.581, 3.907], [3.386, 9.281, 4.026], [8.76, 0.102, 9.461], [9.607, 1.021, 1.48], [3.39, 1.427, 0.23], [1.86, 0.837, 2.861], [7.378, 1.826, 0.72], [0.236, 3.538, 6.914], [10.63, 0.825, 7.888], [8.909, 9.28, 2.454], [6.202, 9.69, 4.749], [5.902, 2.053, 5.829], [2.168, 6.598, 3.972], [3.698, 2.356, 7.612], [8.392, 8.218, 4.919], [1.453, 9.013, 6.14], [6.817, 6.114, 4.783], [5.532, 4.006, 3.938], [1.62, 2.954, 9.161], [5.722, 5.828, 0.69], [10.054, 6.348, 10.559], [10.489, 3.232, 2.911], [2.73, 4.415, 6.309], [8.453, 5.172, 6.362], [8.585, 2.618, 6.335], [10.019, 9.156, 0.446], [4.653, 1.855, 2.539], [2.708, 3.681, 3.604], [0.043, 9.986, 4.212], [5.019, 4.723, 9.168], [3.917, 3.957, 0.831]]}}, "run_times": ["melt and quench on the learned potential PET-MAD-S 1.6, 4 runs (100 atoms): 3,300 to 4,284 s each on 4 vCPUs (Intel Xeon).", "r²SCAN+rVV10 relaxation in VASP, 6 runs (100 atoms): 268 to 524 s each on 16 vCPUs (AMD EPYC, Intel Xeon).", "r²SCAN response to a field in VASP, 4 runs (100 atoms): 1,040 to 2,242 s each on 16 vCPUs (AMD EPYC, Intel Xeon).", "r²SCAN+rVV10 force constants in VASP, 4 runs (100 atoms): 522 to 935 s each on 16 vCPUs (AMD EPYC, Intel Xeon).", "r²SCAN+rVV10 elastic constants in VASP, 6 runs (100 atoms): 905 to 1,757 s each on 16 vCPUs (AMD EPYC, Intel Xeon).", "HSE06 levels in VASP, 4 runs (100 atoms): 203 to 335 s each on 16 vCPUs (AMD EPYC, Intel Xeon).", "r²SCAN optical spectrum in VASP, 4 runs (100 atoms): 559 to 708 s each on 16 vCPUs (AMD EPYC, Intel Xeon).", "melt and quench on the learned potential PET-MAD-S 1.6 (with VASP's single points, to correct its pressure), 2 runs (100 atoms): 9,085 to 9,542 s each on 4 vCPUs (AMD EPYC)."]}